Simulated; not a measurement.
{"formula": "K3Tb2ErO6", "space_group": "C2/m", "property": "orbital make-up of the electronic states", "method": {"name": "r²SCAN, with Löwdin's projections of the states", "program": "our DFT code", "known_error": "In our tests on 61 crystals, our DFT code and VASP agreed within 0.05 eV on a centre and 1 point on a share nine times in ten, but another choice of orbitals often changes a share by 10 to 60% of itself, and typically moves a centre by 0.1 eV, or by 0.3 for an early metal's d and 0.7 for a metal's p."}, "notes": ["Our DFT code projects the states on free atoms' orbitals, made orthogonal by Löwdin's method, and our own script averages over energy, so counts and shares are approximate.", "A shell's centre is the mean energy of the middle 80% of its filled states, over all its element's atoms, and its marks are the means around their 10% and 90% points. Its count includes its share of the bonds, so a formally empty shell has one too.", "What a shell has below the lowest energy that is counted, as in the 2s bands of N, O and F, is left out, so its count can be short.", "Energies are from the valence-band top, and states are counted down to −12 eV, or −17 for K 3p. A shell may have gaps between its marks, so its centre is a mean and needn't be a level. Weight in a distant band can pull a mark far out, and the centre too.", "The shares of the highest filled and the lowest empty state are means over any states that are degenerate with them. Those within 0.3 eV can differ, since a flatter band nearby can outweigh that state.", "The rest of the states lies in shells that aren't named, such as most elements' outer s, or in no orbital, as between the atoms. Most metals' empty p shells aren't projected on, so their neighbours' counts and shares take in part of that weight.", "The d shells of Tb and Er are wide enough to take in part of the neighbours' states, so their weight in the filled states can be too high.", "The remaining notes are on the crystal's structure and ground state.", "Tb and Er are calculated as trivalent, with their 4f electrons held in the core, so those moments and levels are left out. Their PAW files are pslibrary's, regenerated with an added f projector that was set by agreement with VASP.", "Tb's filled 4f level can really lie above the anions' bands, and narrow the gap greatly.", "The gap in r²SCAN is usually too narrow, unless a real 4f level lies inside it."], "structure": {"cell": {"a": 5.984, "b": 10.364, "c": 6.508, "beta": 107.84}, "sites": [["K", "2a", 0, 0, 0], ["K", "4g", 0, 0.3339, 0], ["Tb", "4h", 0, 0.1667, 0.5], ["Er", "2d", 0, 0.5, 0.5], ["O", "4i", 0.2332, 0, 0.6862], ["O", "8j", 0.2265, 0.3356, 0.6864]], "relaxed_in": "r²SCAN", "starting_structure": "a calculated one from the Alexandria database"}, "values": {"filled_shells": {"K 3p": {"electrons_per_atom": 6.0, "centre_eV": -12.21, "lower_mark_eV": -12.6, "upper_mark_eV": -12.0}, "Tb 5d": {"electrons_per_atom": 1.3, "centre_eV": -1.63, "lower_mark_eV": -2.4, "upper_mark_eV": -0.8}, "Er 5d": {"electrons_per_atom": 1.2, "centre_eV": -1.61, "lower_mark_eV": -2.3, "upper_mark_eV": -0.8}, "O 2p": {"electrons_per_atom": 5.0, "centre_eV": -1.07, "lower_mark_eV": -2.1, "upper_mark_eV": -0.2}}, "shares_within_0.3_eV_of_the_valence_band_top_percent": {"O 2p": 95, "Tb 5d": 1, "the rest": 4}, "shares_within_0.3_eV_of_the_conduction_band_bottom_percent": {"Tb 5d": 45, "Er 5d": 16, "O 2p": 7, "the rest": 31}, "shares_of_the_highest_filled_state_percent": {"O 2p": 98, "the rest": 2}, "shares_of_the_lowest_empty_state_percent": {"Tb 5d": 45, "Er 5d": 17, "O 2p": 6, "the rest": 32}}, "ground_state": {"method": "r²SCAN", "program": "our DFT code", "energy_above_hull_meV_per_atom": 1, "magnetic_order_without_4f_moments": "none"}, "notes_on_the_results": {"notes": ["The highest energy at which K 3p holds most of the states is −11.93 eV, and the next band begins 9.10 eV above that."]}, "run_times": {"this_property": ["Our DFT code, r²SCAN single point with density of states (12 atoms, 100 k-points, 1,089-point k-mesh for the density of states): 32 s on 16 vCPUs (Intel Xeon)."]}}